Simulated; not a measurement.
{"step": "CoH(PF3)* → Co(PF3)* + H*", "face": "Co(0001)", "about": "Part of a network of reactions for the thermal atomic layer deposition of Co on itself. The slab was cut from the crystal at rev-vdW-DF2's lattice (a = 2.478, c = 4.003 Å), and is 6.0 Å thick, with its lowest 50% of atoms held. It's a magnet in rev-vdW-DF2, with up to 1.7 μB on an atom, and the learned potentials that proposed its structures take no spin. In rev-vdW-DF2's tests of this slab with Cl, CO and an adatom, a finer k-mesh than the energies' moved an energy of adsorption by up to 0.02 eV (1.2%), a wider cell (where the site was the same) by 0.01 eV (0.7%), and more held layers by 0.02 eV (0.9%), where the percentages are of those energies' mean size. r²SCAN+rVV10 makes the clean slab a stronger magnet than rev-vdW-DF2 does (1.80 μB an atom against 1.67), and can stand apart on it: counted from CH₄ and H₂, it puts a C atom 0.67 eV higher, against at most 0.13 on the pure metals without spin.", "method": "Plane-wave PAW DFT in our DFT code. rev-vdW-DF2 made the structures and vibrations, from starts that learned potentials proposed, and r²SCAN+rVV10, optB88-vdW and RPBE are single points on those structures. optB88-vdW is close kin to rev-vdW-DF2, so their agreement shows little, and RPBE has no dispersion, so it binds large fragments too weakly. A star marks what is adsorbed. Each fragment is alone in its cell on a clean face, where a film that grows is crowded and rough. Energies are electronic, with no zero-point energy unless they say so. The slab is Co64, with its lowest 32 atoms held, in a cell of 0.85 nm² by 22.5 Å, with a dipole correction. Its k-mesh is 2×2 shifted for structures and 3×3 shifted for energies, which are extrapolated from a Gaussian smearing of 0.2 eV. Each energy had a search for lower electronic states. rev-vdW-DF2's also tested for a magnet, and the other methods have spin only where it found one. Wavenumbers are with the slab held still, so by the reduced mass the stretch of a bond to one of its atoms is too low, by up to about half where that atom is much the lighter. Reactants and products are each at their lowest found, and apart, from runs that aren't among those timed here. Atoms count as bonded within 1.22 times the sum of their covalent radii plus 0.1 Å, and hollows of different stacking aren't told apart.", "search": "The learned potential PET-MAD began 18 scans and 40 guesses with the bonds half made, and refined the lowest, which it also tried at 24 other places. Another learned potential climbed from 32 copies of the lowest tops. DFT tried 3 of the lowest paths, and a lower one may exist. Moves between sites and conformers are taken to be faster than the step. One calculator jumped between all these structures, which is the likely cause of any warning on its trajectory's energy.", "known_errors": ["Against 15 barriers of small molecules on Ru, Rh, Ir and NiAl, derived from measurements (three are those of functionals that match molecular beams, one of them RPBE), the mean absolute error was 0.41 eV (46% of the mean size) in rev-vdW-DF2, 0.50 (55%) in r²SCAN+rVV10, 0.35 (39%) in optB88-vdW and 0.16 (18%) in RPBE. On average rev-vdW-DF2 put the 7 from the gas 0.56 eV (77%) too low, the 5 splittings on the surface 0.29 eV (31%) too low and the 3 recombinations 0.28 eV (22%) too high. In rev-vdW-DF2, 29 differences between them of over 0.2 eV (0.87 on average) were 58% off, and 86% had the right sign. So rev-vdW-DF2 missed our pass mark (0.2 eV and 25%, with differences under 50% off and 85% right in sign). RPBE met it. Trends between faces are barely tested. No measured case had a halogen, a precursor or a large ligand, or was on Mo or a silicide.", "In all 26 whole reactions that were checked against tabulated enthalpies (of metal halides, carbonyls and RuO₄), all four methods put the way from the gaseous precursor to the film too far uphill, by a mean 1.6 to 1.9 eV a molecule (47% to 57% of the mean size). Their spread doesn't show this error, and how it's shared among the steps is unknown.", "A random 162 steps were searched again on PET-MAD alone, about three times as hard and from another seed. In rev-vdW-DF2 its top was over 0.1 eV lower (about 14% of a typical barrier) in 24, and that much higher in 11. Only 10 of the lower ones were converged saddles that lead to the products, and those were at most 0.5 eV lower.", "As a test of the program alone, VASP made r²SCAN+rVV10 single points on the same structures for 1099 steps of smaller fragments without spin. Its barriers differed from our DFT code's by a mean 0.004 eV (0.6% of their mean size), and by at most 0.03."], "outcome": "The top is a saddle that was converged on DFT's forces, with a negative curvature along its mode. DFT relaxations from its two sides gave the structures before and after it. Those could stop at 0.05 eV/Å, so either may be a shelf and no true minimum.", "top_above_the_reactants_eV": {"rev-vdW-DF2": 0.08, "r²SCAN+rVV10": 0.06, "optB88-vdW": 0.09, "RPBE": 0.09, "range": "0.03 eV, of values near zero (0.03 eV without RPBE)"}, "reaction_energy_eV": {"rev-vdW-DF2": -0.15, "r²SCAN+rVV10": -0.19, "optB88-vdW": -0.16, "RPBE": -0.16, "range": "0.04 eV, 24% of their mean size (0.04 eV without RPBE)", "signs": "agree"}, "rates": {"about": "By transition-state theory, at kT/h over the highest in free energy of the top and the two sides, with no tunnelling, diffusion or count of equivalent paths. Where two fragments meet, a constant is per site, and is to be multiplied by both coverages. The adsorbate's atoms vibrate harmonically on a rigid slab, with imaginary modes and those under 50 cm⁻¹ raised to that, which understates the entropy of what is loosely bound.", "°C": [200, 300, 400], "forward": {"rev-vdW-DF2_zero_point_change_to_the_top_eV": -0.03, "rev-vdW-DF2_prefactor_over_the_top_at_300_°C_per_s": "1.1e+13", "log10_rate_constant_per_s": {"rev-vdW-DF2": [12.5, 12.6, 12.7], "r²SCAN+rVV10": [12.7, 12.8, 12.9], "optB88-vdW": [12.4, 12.6, 12.7], "RPBE": [12.4, 12.5, 12.7], "range": [0.3, 0.3, 0.2], "range_without_RPBE": [0.3, 0.2, 0.2]}}, "backward": {"rev-vdW-DF2_zero_point_change_to_the_top_eV": -0.06, "rev-vdW-DF2_prefactor_over_the_top_at_300_°C_per_s": "1.1e+13", "log10_rate_constant_per_s": {"rev-vdW-DF2": [11.1, 11.5, 11.8], "r²SCAN+rVV10": [10.9, 11.3, 11.7], "optB88-vdW": [11.0, 11.4, 11.7], "RPBE": [10.9, 11.3, 11.6], "range": [0.2, 0.2, 0.2], "range_without_RPBE": [0.2, 0.2, 0.1]}}}, "in_rev-vdW-DF2": {"apart": {"CoH(PF3)*": "Co to 3 Co; P to 1 Co; H to 2 Co", "Co(PF3)*": "Co to 3 Co; P to 1 Co", "H*": "H to 3 Co"}, "along_the_path": {"before": {"eV_against_the_top_on_the_structures_mesh": -0.02, "parting_Co1–H6_Å": 1.74, "bonded": "Co to 3 Co; P to 1 Co; H to 1 Co"}, "top": {"eV_against_the_top_on_the_structures_mesh": 0.0, "parting_Co1–H6_Å": 2.02, "bonded": "Co to 3 Co; P to 1 Co; H to 2 Co"}, "after": {"eV_against_the_top_on_the_structures_mesh": -0.07, "parting_Co1–H6_Å": 2.67, "bonded": "Co to 3 Co; P to 1 Co; H to 3 Co"}}, "at_the_top": {"bonds_to_the_slab_Å": {"Co1–Co(s)": [2.22, 2.24, 2.38], "P3–Co(s)": [2.04], "H6–Co(s)": [1.67, 1.84]}, "own_bonds_Å": {"F2–P3": 1.59, "Co1–F4": 2.17, "P3–F4": 1.68, "P3–F5": 1.59}, "bader_charge_e": -0.2, "bader_charges_e": {"Co1": 0.33, "F2": -0.8, "P3": 2.15, "F4": -0.79, "F5": -0.8, "H6": -0.28}, "work_function_eV": {"clean": 5.21, "with_it": 4.95}, "d_band_centre_of_the_bonded_atoms_when_clean_eV": -1.39, "moment_of_the_cell_μB": {"clean": 106.89, "with_it": 107.61}, "largest_move_of_a_slab_atom_Å": 0.13, "wavenumbers_cm-1": "381i 28 51 56 87 147 178 195 209 238 324 348 477 566 642 794 803 1253", "structure_Å": "Co1 0.00 0.00 1.71; F2 0.95 -3.79 3.01; P3 -0.22 -3.12 2.16; F4 -0.18 -1.69 3.05; F5 -1.42 -3.72 3.01; H6 0.87 1.75 1.19; Co(s) -0.23 1.40 0.00; Co(s) 1.09 -0.90 -0.03; Co(s) -1.47 -0.84 0.03; Co(s) -0.21 -3.01 0.13; Co(s) 2.25 1.29 0.06"}}, "doubts": ["Some of these results are doubtful; see the notes after them."], "notes_on_the_results": {"doubts": ["CoH(PF3)* has a ligand that touches its Co only by another atom than the usual P, which is 3.32 Å away.", "Co(PF3)* has a ligand that touches its Co only by another atom than the usual P, which is 3.18 Å away.", "Co(PF3)* is 0.36 eV higher in rev-vdW-DF2 in the lowest pose found with no bond past the usual limit."]}, "run_times": ["a search for a fragment's poses with the learned potential PET-MAD (70 atoms): 893 s on 16 vCPUs (AMD EPYC).", "a search for a step's saddles with the learned potential PET-MAD (70 atoms): 1,794 s on 16 vCPUs (AMD EPYC).", "rev-vdW-DF2 search for a saddle and its ends in our DFT code, with the learned potential PET-MAD choosing the steps, 2 runs (70 atoms): 499 to 4,042 s each on 16 vCPUs (AMD EPYC, Intel Xeon).", "rev-vdW-DF2 relaxation of a slab in our DFT code (64 atoms): 82 s on 16 vCPUs (Intel Xeon).", "rev-vdW-DF2 single point on a slab in our DFT code, with a search for lower electronic states, 3 runs (64 to 70 atoms): 138 to 394 s each on 16 vCPUs (Intel Xeon).", "r²SCAN+rVV10 single point on a slab in our DFT code, with a search for lower electronic states, 2 runs (64 to 70 atoms): 241 to 360 s each on 16 vCPUs (AMD EPYC).", "optB88-vdW single point on a slab in our DFT code, with a search for lower electronic states, 2 runs (64 to 70 atoms): 228 to 277 s each on 16 vCPUs (AMD EPYC, Intel Xeon).", "RPBE single point on a slab in our DFT code, with a search for lower electronic states, 2 runs (64 to 70 atoms): 124 to 146 s each on 16 vCPUs (AMD EPYC).", "searches for saddles and their ends with a learned potential, and not DFT (70 atoms): 15 s on one shared H100.", "rev-vdW-DF2 force constants of an adsorbate by finite differences in our DFT code (70 atoms): 701 s on 16 vCPUs (AMD EPYC)."]}